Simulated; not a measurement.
{"formula": "Ca2Ni3Zn", "space_group": "P6_3/mmc", "property": "plasma frequency and Fermi velocity", "method": {"name": "r²SCAN", "program": "The DFT code and BoltzTraP2 26.3.1", "known_error": "In our tests on 28 metals, its plasma frequencies missed the measured ones by 13% in the median and were mostly too high, most of all in the magnets Fe and FeSn, at 1.7 and 2.6 times the measured."}, "notes": ["BoltzTraP2 interpolated the bands from 1440 irreducible k-points. The sums over the Fermi surface are at 300 K, without spin–orbit coupling. The plasma frequency is Drude's, unscreened. All electrons are taken to have one mean free path λ, which isn't calculated. Correlations that make electrons heavier are left out."], "values": {"plasma_frequency_eV": 2.99, "rms_fermi_velocity_1e5_m_per_s": 3.03, "resistivity_times_mean_free_path_1e-16_ohm_m2": 18.1, "lowest_plasma_frequency_eV": 2.82, "highest_plasma_frequency_eV": 3.31, "resistivity_times_mean_free_path_along_best_axis_1e-16_ohm_m2": 16.0, "resistivity_times_mean_free_path_along_worst_axis_1e-16_ohm_m2": 19.4}, "structure": {"cell": {"a": 5.195, "c": 8.207}, "sites": [["Ca", "4f", "1/3", "2/3", 0.0646], ["Ni", "6h", 0.8341, 0.6682, 0.25], ["Zn", "2a", 0, 0, 0]], "relaxed_in": "r²SCAN", "starting_structure": "a calculated one from the Alexandria database"}, "ground_state": {"method": "r²SCAN", "program": "dft", "energy_above_hull_meV_per_atom": 29, "magnetic_order": "none"}, "notes_on_the_results": {"notes": ["The plasma frequency is 2.82 eV in the ab plane and 3.31 along c, with a root mean square of 2.99. On their own k-mesh, these sums have 0.60 states per eV and atom at the Fermi level.", "The resistivity times λ is 19.4 × 10⁻¹⁶ Ω m² in the ab plane and 16.0 along c, with a harmonic mean of 18.1."]}, "run_times": {"this_property": ["r²SCAN single point with band energies (12 atoms, 320 k-points, bands at 48 k-points): 20 s on 4 vCPUs (AMD EPYC).", "r²SCAN single point with band energies, 9 runs (12 atoms, 320 k-points): from 10 s to 25 s (both of those: bands at 320 k-points) on 16 vCPUs (AMD EPYC), summing to 2.6 min.", "BoltzTraP2, band interpolation and Boltzmann transport, 5 runs (12 atoms, 9 bands): from 4 s (48 irreducible k-points) to 24 s (1,440 irreducible k-points) on 4 vCPUs (AMD EPYC), summing to 45 s.", "Together these used 46 vCPU-minutes."]}}